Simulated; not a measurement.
{"subject": "A step of wet etching: the Si–Ge bond of SiH₂(OH)–Ge(SiH₃)₃, attacked in water by F⁻, with 3 further water molecules", "context": "The cluster is a free molecule that stands for one site of SiGe, with no lattice to hold it. The etchant is met in ammonium fluoride and buffered HF. Clusters and etchants are crossed systematically, so this needn't be a workable etch, and one step's rate isn't a film's etch rate.", "cluster_smiles": "O[SiH2:1][Ge:2]([SiH3])([SiH3])[SiH3]", "etchant_smiles": "[F-:3]", "numbered_atoms": "1 is the centre, 2 leaves it, and 3 or an atom like it attacks. Protons on N, O, S and halogens are free to move, so the names are of the starting forms.", "total_charge": -1, "method": {"search": "A learned potential (OrbMol-v2), with a correction for the solvent that we fitted to DFT, searched at random for the complexes, intermediates and saddles, with protons passing directly or by way of the other molecules. It kept only paths on which the named etchant breaks the named bond, though a water may bind the centre too, and which leave the cluster's other bonds whole. So an attack by another of the molecules, on another bond or on a capping group may be faster. Most of that search ran on a quicker network that we taught to copy the potential, which then refined the lowest. All structures are closed shells, so no path by way of radicals, or of the solid's own electrons and holes, was searched.", "structures_and_vibrations": "B3LYP-D4 in PySCF, in a C-PCM continuum of water with SMD's radii (but at least 2 Å for metals), then converged the lowest candidates, followed each saddle downhill to both its ends by relaxations in short steps, and gave the vibrations, by differences of its forces. Its basis is def2-SVP on H to F, and def2-TZVP on heavier atoms without the main groups' f functions, with diffuse functions on N, chalcogens and halogens. Every structure, vibration and energy here is from DFT or beyond. ", "energies": "Final energies are single points by PySCF, in the def2-TZVPD basis with density fitting, in SMD's continuum of water at 25 °C, with SMD18's radii for Br and I and at least 2 Å for each metal. Elements past Kr have def2's scalar-relativistic core potentials, and there is no other relativity, no spin–orbit coupling and no counterpoise correction. The second continuum is C-PCM, with 1.2 times the van der Waals radii (1.32 Å for H, and at least 2.4 Å for metals) and no surface tensions. The values in a vacuum are on the same structures. There most ions with two or more negative charges don't bind their last electrons, which only the basis holds in. CCSD(T) is a composite estimate of its basis limit in a vacuum, with ωB97M-V's solvation energy added: Hartree–Fock in quadruple zeta, MP2's correlation extrapolated from triple and quadruple zeta (both by PySCF), and Psi4's DLPNO-CCSD(T) less its local MP2 in triple zeta, with its normal cut-offs, but for a tight one on pairs and looser ones on triples. The bases are jun-cc-pV(n+d)Z for H, B to F and Al to Cl, cc-pwCVnZ for the d block, and aug-cc-pwCVnZ less its highest diffuse shell for the heavier p block, with core potentials from Cu on. The d block's outer cores and the heavier p block's d shells are correlated, and other cores are frozen. On 14 small reactions of ours, the local approximation was 0.014 eV (0.6% of their mean size) from canonical CCSD(T) on average, and at most 0.04 eV (3%), and bound every complex a little too weakly.", "charges_and_bond_orders": "Charges, Wiberg's bond orders (both in intrinsic atomic orbitals) and frontier levels are ωB97M-V's in SMD. Atoms are numbered by their lines in that point's own structure, and angles are in degrees.", "free_energies": "A free energy adds to each method's energy the zero-point and thermal terms of a rigid rotor and harmonic oscillator, with Grimme's free-rotor entropy for soft modes, at 1 mol/L. Each state is the lowest arrangement that was found for it, with no symmetry number or entropy of conformers, so values are for one bond. Changes of conformer and of hydrogen bonds, the moves of protons away from an intermediate's centre or within the reactants' and products' complexes, and a metal's uptake of water are all taken to be fast.", "barriers_and_rates": "The barrier is the largest rise in free energy along the path, from the separate reactants, their complex, or any intermediate that is reached before that rise's top. B3LYP-D4, with estimated thermal terms, judges which minima off the path are so reached. But where such a minimum seemed deep enough to raise the barrier, and its way in lay within about 30 kJ/mol of that top, ωB97M-V at 25 °C settles it for all methods. Every method's barrier is along the path that is lowest by ωB97M-V, which needn't be its own lowest. Rates are Eyring's, with no tunnelling or recrossing. The continuum is that of pure water at 25 °C at every temperature, which is a rough stand-in for a hot or concentrated bath, and its own entropy is counted in the energy. Bringing molecules together costs a gas's entropy here, so a barrier from the separate reactants probably grows too fast with temperature, by roughly 15 kJ/mol in 100 K, and these rates give no reliable activation energy."}, "known_errors": "These calculations missed their check against measurements, in every method. On 31 measured rates of molecules in water, ωB97M-V's barriers are 13 kJ/mol (17%) off on average, which is over a hundredfold in rate. It orders 49 of 53 clearly different pairs of molecules' rates rightly, but its differences are about as far off as the measured ones are large. Against 19 etch rates of Si, Ge and their compounds, each taken as one site's barrier, it's 27 kJ/mol (30%) off, and orders only 16 of 21 clear pairs rightly, so it doesn't predict selectivities. Its 22 activation energies are 30 kJ/mol (51%) too low on average. No molecule tested an oxidation, fluoride's attack on Si, or any bond of Si or Ge but Si–O, and nothing tested HfO₂, ZrO₂, a low-k film or any III–V compound but AlN. For bonds of Ge, ωB97M-V rightly makes SiGe slower than Si in TMAH, but with a barrier 40 kJ/mol (46%) too high. That of Ge in H₂O₂ is 57 (83%) too high, which wrongly makes it slower than Si there, though it really etches far faster. In our own tests, three new searches in place of the one, with an earlier and less thorough way of following them up, moved 102 barriers by 4 kJ/mol (6%) on average, 13 of them by over 10, and by at most 26. Converging and vibrating the structures again in a triple-zeta basis on every atom moved 21 smaller cases' barriers by 1.2 kJ/mol (1.4%) on average, and by at most 4. The forces leave out the grid's response. Adding it, on a finer grid, moved 34 structures' free energies by 0.3 kJ/mol on average (0.4% of a typical barrier), and by at most 3.", "separate_reactants": {"about": "The zero of every level is the cluster alone at 1 mol/L, and the etchant together with its waters at 1 mol/L, each in the continuum.", "cluster": {"centre": "Si2", "centre's_charge": 0.94, "centre's_neighbours": [{"atoms": "Si2–Ge3", "group": "Ge(Si)(Si)(Si), which leaves", "length_ang": 2.392, "bond_order": 0.93, "charge": -0.36}, {"atoms": "Si2–O1", "group": "OH", "length_ang": 1.667, "bond_order": 0.75, "charge": -0.91, "hydrogen_bonds_accepted": 0, "angle_from_the_leaving_atom": 112}, {"atoms": "Si2–H8", "group": "H", "length_ang": 1.482, "bond_order": 0.93, "charge": -0.15, "angle_from_the_leaving_atom": 111}, {"atoms": "Si2–H9", "group": "H", "length_ang": 1.488, "bond_order": 0.9, "charge": -0.17, "angle_from_the_leaving_atom": 110}], "highest_filled_eV": -9.314, "lowest_empty_eV": 0.685, "imaginary_modes_counted_as_real_per_cm": ["53i"]}, "etchant_with_its_waters": {"molecules": "F⁻ + 3 H₂O", "highest_filled_eV": -11.043, "imaginary_modes_counted_as_real_per_cm": ["44i"]}}, "mechanism": "associative: the centre takes a new group, and the bond breaks afterwards", "lowest_path_found": [{"point": "the reactants' complex", "molecules": "GeSi₄H₁₂O + F⁻ + 3 H₂O", "free_energy_at_25_C_kJ_per_mol": {"ωB97M-V": 20.5, "PBE0-D3(BJ)": 17.9, "r²SCAN-D4": 14.4, "LC-ωPBE-D3(BJ)": 23.1, "ωB97M-V in C-PCM": 22.5}, "energy_without_thermal_terms_by_ωB97M-V_kJ_per_mol": -51.7, "centre": "Si2", "centre's_charge": 0.94, "centre's_neighbours": [{"atoms": "Si2–Ge3", "group": "Ge(Si)(Si)(Si), which leaves", "length_ang": 2.394, "bond_order": 0.92, "charge": -0.36}, {"atoms": "Si2–O1", "group": "OH", "length_ang": 1.65, "bond_order": 0.79, "charge": -0.92, "hydrogen_bonds_accepted": 1, "angle_from_the_leaving_atom": 114}, {"atoms": "Si2–H12", "group": "H", "length_ang": 1.485, "bond_order": 0.93, "charge": -0.15, "angle_from_the_leaving_atom": 109}, {"atoms": "Si2–H13", "group": "H", "length_ang": 1.49, "bond_order": 0.9, "charge": -0.17, "angle_from_the_leaving_atom": 108}]}, {"point": "saddle 1", "what": "Between the two ends of its descents, Si2–F7 forms.", "unstable_mode_per_cm": "105i", "that_mode_mostly_changes": ["Si2–F7"], "free_energy_at_25_C_kJ_per_mol": {"ωB97M-V": 32.8, "PBE0-D3(BJ)": 39.2, "r²SCAN-D4": 32.4, "LC-ωPBE-D3(BJ)": 42.5, "ωB97M-V in C-PCM": 33.4}, "energy_without_thermal_terms_by_ωB97M-V_kJ_per_mol": -41.1, "centre": "Si2", "centre's_charge": 0.99, "centre's_neighbours": [{"atoms": "Si2–Ge3", "group": "Ge(Si)(Si)(Si), which leaves", "length_ang": 2.397, "bond_order": 0.89, "charge": -0.33}, {"atoms": "Si2–O1", "group": "OH", "length_ang": 1.683, "bond_order": 0.73, "charge": -0.91, "hydrogen_bonds_accepted": 0, "angle_from_the_leaving_atom": 119}, {"atoms": "Si2–F7", "group": "F", "length_ang": 2.139, "bond_order": 0.2, "charge": -0.65, "hydrogen_bonds_accepted": 2, "angle_from_the_leaving_atom": 83}, {"atoms": "Si2–H12", "group": "H", "length_ang": 1.486, "bond_order": 0.88, "charge": -0.19, "angle_from_the_leaving_atom": 116}, {"atoms": "Si2–H13", "group": "H", "length_ang": 1.516, "bond_order": 0.83, "charge": -0.24, "angle_from_the_leaving_atom": 99}]}, {"point": "intermediate 1", "what": "an adduct", "molecules": "GeSi₄H₁₂OF⁻ + 3 H₂O", "free_energy_at_25_C_kJ_per_mol": {"ωB97M-V": 16.8, "PBE0-D3(BJ)": 21.8, "r²SCAN-D4": 12.9, "LC-ωPBE-D3(BJ)": 35.3, "ωB97M-V in C-PCM": 11.8}, "energy_without_thermal_terms_by_ωB97M-V_kJ_per_mol": -53.6, "centre": "Si2", "centre's_charge": 1.16, "centre's_neighbours": [{"atoms": "Si2–Ge3", "group": "Ge(Si)(Si)(Si), which leaves", "length_ang": 2.599, "bond_order": 0.65, "charge": -0.43}, {"atoms": "Si2–O1", "group": "OH", "length_ang": 1.692, "bond_order": 0.69, "charge": -0.87, "hydrogen_bonds_accepted": 1, "angle_from_the_leaving_atom": 93}, {"atoms": "Si2–F7", "group": "F", "length_ang": 1.768, "bond_order": 0.4, "charge": -0.62, "hydrogen_bonds_accepted": 2, "angle_from_the_leaving_atom": 178}, {"atoms": "Si2–H12", "group": "H", "length_ang": 1.485, "bond_order": 0.86, "charge": -0.21, "angle_from_the_leaving_atom": 89}, {"atoms": "Si2–H13", "group": "H", "length_ang": 1.485, "bond_order": 0.86, "charge": -0.21, "angle_from_the_leaving_atom": 89}], "imaginary_modes_counted_as_real_per_cm": ["4i"]}, {"point": "held point 1", "what": "No clearly lower saddle was found for this part, in which Si2–Ge3 breaks. So B3LYP-D4 held that bond at a series of lengths, and relaxed each structure from its neighbour, starting from an arrangement that the learned potential had searched for. All of that scan lies under a minimum with the bond whole, in another arrangement, so this is that minimum, with the bond held. Any barrier between the two arrangements isn't counted.", "scan's_lengths_ang": [2.61, 2.75, 2.9, 3.07], "scan's_B3LYP-D4_energies_above_a_minimum_with_the_bond_whole_kJ_per_mol": [-7.5, -9.8, -12.0, -13.2], "free_energy_at_25_C_kJ_per_mol": {"ωB97M-V": 16.6, "PBE0-D3(BJ)": 21.6, "r²SCAN-D4": 12.7, "LC-ωPBE-D3(BJ)": 35.1, "ωB97M-V in C-PCM": 11.6}, "energy_without_thermal_terms_by_ωB97M-V_kJ_per_mol": -53.6, "note": "By ωB97M-V, with the thermal terms, it lies under a neighbouring minimum, and so is no barrier from that side.", "centre": "Si2", "centre's_charge": 1.16, "centre's_neighbours": [{"atoms": "Si2–Ge3", "group": "Ge(Si)(Si)(Si), which leaves", "length_ang": 2.599, "bond_order": 0.65, "charge": -0.43}, {"atoms": "Si2–O1", "group": "OH", "length_ang": 1.692, "bond_order": 0.69, "charge": -0.87, "hydrogen_bonds_accepted": 1, "angle_from_the_leaving_atom": 93}, {"atoms": "Si2–F7", "group": "F", "length_ang": 1.768, "bond_order": 0.4, "charge": -0.62, "hydrogen_bonds_accepted": 2, "angle_from_the_leaving_atom": 178}, {"atoms": "Si2–H12", "group": "H", "length_ang": 1.485, "bond_order": 0.86, "charge": -0.21, "angle_from_the_leaving_atom": 89}, {"atoms": "Si2–H13", "group": "H", "length_ang": 1.485, "bond_order": 0.86, "charge": -0.21, "angle_from_the_leaving_atom": 89}], "other_imaginary_modes_counted_as_real_per_cm": ["4i"]}, {"point": "intermediate 2", "what": "an intermediate with the bond broken and a new group on the centre", "molecules": "GeSi₃H₉⁻ + SiH₃OF + 3 H₂O", "free_energy_at_25_C_kJ_per_mol": {"ωB97M-V": -9.8, "PBE0-D3(BJ)": -2.0, "r²SCAN-D4": -9.7, "LC-ωPBE-D3(BJ)": 21.8, "ωB97M-V in C-PCM": -17.8}, "energy_without_thermal_terms_by_ωB97M-V_kJ_per_mol": -81.2, "centre": "Si2", "centre's_charge": 1.44, "centre's_neighbours": [{"atoms": "Si2–Ge3", "group": "Ge(Si)(Si)(Si), which leaves", "length_ang": 4.386, "bond_order": 0, "charge": -0.6}, {"atoms": "Si2–O1", "group": "OH", "length_ang": 1.626, "bond_order": 0.81, "charge": -0.91, "hydrogen_bonds_accepted": 1, "angle_from_the_leaving_atom": 75}, {"atoms": "Si2–F7", "group": "F", "length_ang": 1.631, "bond_order": 0.6, "charge": -0.6, "hydrogen_bonds_accepted": 0, "angle_from_the_leaving_atom": 134}, {"atoms": "Si2–H12", "group": "H", "length_ang": 1.473, "bond_order": 0.88, "charge": -0.2, "angle_from_the_leaving_atom": 41}, {"atoms": "Si2–H13", "group": "H", "length_ang": 1.473, "bond_order": 0.89, "charge": -0.19, "angle_from_the_leaving_atom": 117}], "imaginary_modes_counted_as_real_per_cm": ["7i"]}, {"point": "saddle 2", "what": "Between the two ends of its descents, H11 moves from O1 to Ge3.", "unstable_mode_per_cm": "1364i", "that_mode_mostly_changes": ["O1–H11", "Ge3–H11"], "free_energy_at_25_C_kJ_per_mol": {"ωB97M-V": 17.7, "PBE0-D3(BJ)": 20.2, "r²SCAN-D4": 2.5, "LC-ωPBE-D3(BJ)": 38.0, "ωB97M-V in C-PCM": 11.7}, "energy_without_thermal_terms_by_ωB97M-V_kJ_per_mol": -40.4, "centre": "Si2", "centre's_charge": 1.42, "centre's_neighbours": [{"atoms": "Si2–Ge3", "group": "GeH(Si)(Si)(Si), which leaves", "length_ang": 4.1, "bond_order": 0, "charge": -0.42}, {"atoms": "Si2–O1", "group": "O", "length_ang": 1.608, "bond_order": 0.88, "charge": -0.97, "hydrogen_bonds_accepted": 3, "angle_from_the_leaving_atom": 41}, {"atoms": "Si2–F7", "group": "F", "length_ang": 1.638, "bond_order": 0.58, "charge": -0.61, "hydrogen_bonds_accepted": 0, "angle_from_the_leaving_atom": 105}, {"atoms": "Si2–H12", "group": "H", "length_ang": 1.482, "bond_order": 0.86, "charge": -0.22, "angle_from_the_leaving_atom": 75}, {"atoms": "Si2–H13", "group": "H", "length_ang": 1.48, "bond_order": 0.88, "charge": -0.21, "angle_from_the_leaving_atom": 146}], "other_changing_bonds": [{"atoms": "O1–H11", "length_ang": 1.289, "bond_order": 0.35}, {"atoms": "Ge3–H11", "length_ang": 1.795, "bond_order": 0.56}]}, {"point": "the products' complex", "molecules": "GeSi₃H₁₀ + SiH₂OF⁻ + 3 H₂O", "free_energy_at_25_C_kJ_per_mol": {"ωB97M-V": -39.8, "PBE0-D3(BJ)": -20.6, "r²SCAN-D4": -38.7, "LC-ωPBE-D3(BJ)": -23.5, "ωB97M-V in C-PCM": -41.3}, "energy_without_thermal_terms_by_ωB97M-V_kJ_per_mol": -104.8, "centre": "Si2", "centre's_charge": 1.39, "centre's_neighbours": [{"atoms": "Si2–Ge3", "group": "GeH(Si)(Si)(Si), which leaves", "length_ang": 4.387, "bond_order": 0, "charge": -0.12}, {"atoms": "Si2–O1", "group": "O", "length_ang": 1.581, "bond_order": 1.01, "charge": -1.07, "hydrogen_bonds_accepted": 2}, {"atoms": "Si2–F7", "group": "F", "length_ang": 1.65, "bond_order": 0.56, "charge": -0.6, "hydrogen_bonds_accepted": 0}, {"atoms": "Si2–H12", "group": "H", "length_ang": 1.49, "bond_order": 0.85, "charge": -0.23}, {"atoms": "Si2–H13", "group": "H", "length_ang": 1.489, "bond_order": 0.85, "charge": -0.23}], "imaginary_modes_counted_as_real_per_cm": ["7i"]}], "barrier": {"at_25_C_kJ_per_mol": {"ωB97M-V": 32.8, "PBE0-D3(BJ)": 39.2, "r²SCAN-D4": 32.4, "LC-ωPBE-D3(BJ)": 42.5, "ωB97M-V in C-PCM": 33.4}, "range_over_the_methods_kJ_per_mol": 10.1, "that_range_as_percent_of_ωB97M-V's_barrier": 31, "by_ωB97M-V_it_runs": "from the separate reactants to saddle 1", "its_parts_by_ωB97M-V_kJ_per_mol": {"energy_in_a_vacuum": -127.1, "the_continuum": 86.0, "zero_point_energy": 13.4, "thermal_enthalpy": -3.6, "minus_T_times_entropy": 64.2}, "the_same_rise_by_the_structures'_B3LYP-D4_kJ_per_mol": 51.5}, "rates": [{"celsius": 25, "barrier_by_ωB97M-V_kJ_per_mol": 32.8, "log10_of_the_rate_per_second_with_1_mol_per_L_of_etchant": {"ωB97M-V": 7.0, "PBE0-D3(BJ)": 5.9, "r²SCAN-D4": 7.1, "LC-ωPBE-D3(BJ)": 5.3, "ωB97M-V in C-PCM": 6.9}, "log10_of_the_dilute_rate_constant_from_the_separate_reactants_by_ωB97M-V_L_per_mol_s": 7.0}, {"celsius": 80, "barrier_by_ωB97M-V_kJ_per_mol": 44.1, "log10_of_the_rate_per_second_with_1_mol_per_L_of_etchant": {"ωB97M-V": 6.3, "PBE0-D3(BJ)": 5.4, "r²SCAN-D4": 6.4, "LC-ωPBE-D3(BJ)": 4.9, "ωB97M-V in C-PCM": 6.3}}], "net_reaction": {"about": "That bond's reaction with the neutral reagent, between separate molecules in the continuum with no explicit water, each at 1 mol/L but for water, which is pure. Against eight measured equilibria, ωB97M-V's net reactions are 28 kJ/mol (109%) too favourable for the four in which HF replaces a borate's OH, and 6 (47%) off on average for the rest. Against the NBS tables (Wagman et al., J. Phys. Chem. Ref. Data 11, Suppl. 2, 1982), ωB97M-V in SMD hydrates a lone HF 14 kJ/mol (43%) too weakly, and a water 4 kJ/mol (16%) too strongly, which by itself makes the side with HF too high.", "smiles": "F + O[SiH2][Ge]([SiH3])([SiH3])[SiH3] >> O[SiH2]F + [SiH3][GeH]([SiH3])[SiH3]", "free_energy_at_25_C_kJ_per_mol": {"ωB97M-V": -123.7, "PBE0-D3(BJ)": -103.9, "r²SCAN-D4": -120.3, "LC-ωPBE-D3(BJ)": -110.8, "CCSD(T)": -119.4, "ωB97M-V in C-PCM": -125.2}, "energy_without_thermal_terms_by_ωB97M-V_kJ_per_mol": -112.8}, "other_saddles_or_held_points": {"about": "These are the structures' own B3LYP-D4 energies, with no thermal terms, above the reactants' complex. None is on the paths above.", "list": [{"between": ["the products' complex", "an intermediate with the bond broken and a new group on the centre"], "is_a_saddle": true, "energy_kJ_per_mol": 32.8, "changing_bonds_ang": ["Ge–H 1.78", "O–H 1.31"]}, {"between": ["the reactants' complex", "intermediate 2"], "is_a_saddle": true, "energy_kJ_per_mol": 47.2, "changing_bonds_ang": ["Si–Ge 2.43", "Si–F 2.53"]}]}, "starts_in_the_search": 28415, "series": ["SiH₂(OH) bound to a larger piece of Si or SiGe, in which what changes is the group that leaves", "SiH₂(OH)–Ge(SiH₃)₃ with each etchant"], "structures_ang": {"the separate cluster": ["O 2.406 -1.253 -1.678", "Si 2.153 0.007 -0.616", "Ge -0.128 0.139 0.089", "Si -1.524 0.631 -1.789", "Si -0.368 1.852 1.740", "Si -0.785 -1.957 1.033", "H 2.176 -2.151 -1.392", "H 2.548 1.218 -1.373", "H 3.037 -0.130 0.574", "H -1.398 -0.433 -2.819", "H -2.948 0.719 -1.373", "H -1.128 1.928 -2.399", "H 0.483 1.553 2.922", "H -1.783 1.941 2.185", "H 0.037 3.171 1.186", "H -0.593 -3.051 0.045", "H 0.032 -2.262 2.237", "H -2.217 -1.924 1.429"], "the reactants' complex": ["O -2.341 0.276 0.655", "Si -1.467 1.427 -0.140", "Ge 0.884 0.985 -0.235", "Si 1.856 0.605 1.917", "Si 1.936 2.934 -1.146", "Si 1.463 -0.843 -1.661", "F -2.193 -2.052 -0.228", "O -2.149 -1.691 -2.817", "O -0.496 -2.874 1.562", "O -1.464 -0.748 3.151", "H -2.309 -0.676 0.287", "H -1.678 2.702 0.592", "H -1.956 1.599 -1.537", "H 3.309 0.923 1.866", "H 1.710 -0.815 2.328", "H 1.227 1.471 2.947", "H 3.398 2.709 -1.299", "H 1.736 4.107 -0.254", "H 1.373 3.265 -2.482", "H 0.919 -2.124 -1.144", "H 0.949 -0.622 -3.038", "H 2.944 -0.962 -1.732", "H -2.149 -1.822 -1.831", "H -1.903 -0.763 -2.942", "H 0.390 -2.634 1.250", "H -1.110 -2.598 0.826", "H -1.818 -0.249 2.387", "H -1.055 -1.530 2.719"], "saddle 1": ["O -1.629 0.906 -2.527", "Si -0.030 1.005 -2.010", "Ge 0.935 -0.845 -0.829", "Si 1.396 -0.440 1.477", "Si -0.578 -2.693 -0.938", "Si 2.946 -1.571 -1.901", "F -0.987 1.382 -0.134", "O -2.763 0.129 1.328", "O -0.239 3.140 1.655", "O -1.926 1.770 3.473", "H -2.253 1.055 -1.801", "H 0.546 2.344 -1.720", "H 0.569 0.741 -3.376", "H 0.165 -0.538 2.303", "H 2.376 -1.427 2.009", "H 1.977 0.916 1.671", "H 0.017 -3.925 -0.353", "H -1.829 -2.396 -0.190", "H -0.948 -2.993 -2.348", "H 3.551 -2.735 -1.197", "H 3.963 -0.485 -1.931", "H 2.683 -1.980 -3.308", "H -2.515 -0.806 1.376", "H -2.085 0.542 0.733", "H 0.698 2.981 1.844", "H -0.467 2.493 0.936", "H -2.275 1.125 2.819", "H -1.298 2.305 2.940"], "intermediate 1": ["O 0.478 -0.330 1.243", "Si -0.418 -0.893 -0.078", "Ge -0.371 1.418 -1.266", "Si -1.421 3.284 -0.186", "Si -1.547 1.318 -3.353", "Si 1.747 2.328 -1.925", "F -0.474 -2.483 0.693", "O -1.096 -2.721 3.434", "O 1.615 -1.783 3.322", "O 1.793 -3.884 1.405", "H 0.739 0.600 1.201", "H -1.900 -0.816 -0.062", "H 0.273 -1.471 -1.259", "H -2.828 2.968 0.199", "H -1.482 4.529 -1.008", "H -0.714 3.652 1.077", "H -1.564 2.606 -4.108", "H -0.951 0.302 -4.269", "H -2.973 0.925 -3.160", "H 1.664 3.578 -2.738", "H 2.594 2.655 -0.740", "H 2.527 1.350 -2.740", "H -1.102 -2.701 2.459", "H -0.188 -2.412 3.635", "H 1.252 -1.193 2.623", "H 1.851 -2.588 2.814", "H 1.530 -4.764 1.713", "H 0.964 -3.476 1.076"], "held point 1": ["O 0.478 -0.330 1.243", "Si -0.418 -0.893 -0.078", "Ge -0.371 1.418 -1.266", "Si -1.421 3.284 -0.186", "Si -1.547 1.318 -3.353", "Si 1.747 2.328 -1.925", "F -0.474 -2.483 0.693", "O -1.096 -2.721 3.434", "O 1.615 -1.783 3.322", "O 1.793 -3.884 1.405", "H 0.739 0.600 1.201", "H -1.900 -0.816 -0.062", "H 0.273 -1.471 -1.259", "H -2.828 2.968 0.199", "H -1.482 4.529 -1.008", "H -0.714 3.652 1.077", "H -1.564 2.606 -4.108", "H -0.951 0.302 -4.269", "H -2.973 0.925 -3.160", "H 1.664 3.578 -2.738", "H 2.594 2.655 -0.740", "H 2.527 1.350 -2.740", "H -1.102 -2.701 2.459", "H -0.188 -2.412 3.635", "H 1.252 -1.193 2.623", "H 1.851 -2.588 2.814", "H 1.530 -4.764 1.713", "H 0.964 -3.476 1.076"], "intermediate 2": ["O 1.754 2.192 -0.048", "Si 0.713 2.919 -1.063", "Ge -0.491 -1.299 -1.046", "Si -1.406 -0.036 0.803", "Si -1.475 -3.373 -0.281", "Si -2.338 -0.770 -2.514", "F 1.557 3.847 -2.107", "O 2.678 -0.214 -0.439", "O 2.603 -0.767 2.262", "O 1.646 1.788 2.694", "H 2.223 0.113 2.507", "H -0.029 1.964 -1.904", "H -0.128 3.854 -0.297", "H -1.263 1.444 0.618", "H -0.702 -0.321 2.093", "H -2.860 -0.227 1.115", "H -0.781 -3.912 0.932", "H -1.361 -4.467 -1.297", "H -2.928 -3.356 0.092", "H -2.346 -1.621 -3.746", "H -3.720 -0.909 -1.950", "H -2.276 0.636 -3.024", "H 1.867 -0.654 -0.789", "H 1.611 2.033 1.741", "H 2.139 1.276 -0.257", "H 1.886 -1.400 2.421", "H 0.718 1.759 2.975", "H 2.709 -0.500 0.509"], "saddle 2": ["O 0.789 1.209 1.585", "Si 0.215 1.617 3.030", "Ge -0.814 -0.804 -0.114", "Si 0.423 -2.710 -0.878", "Si -2.774 -1.798 0.842", "Si -1.643 0.090 -2.178", "F -0.762 2.926 2.901", "O 2.485 0.835 -1.962", "O 3.112 -0.042 0.670", "O 1.055 2.771 -0.624", "H 0.096 0.360 0.905", "H -0.649 0.565 3.613", "H 1.283 2.036 3.966", "H 1.548 -2.303 -1.770", "H -0.384 -3.702 -1.649", "H 1.035 -3.464 0.256", "H -2.453 -2.570 2.079", "H -3.773 -0.763 1.243", "H -3.491 -2.742 -0.065", "H -2.458 1.321 -1.959", "H -0.523 0.485 -3.083", "H -2.503 -0.846 -2.962", "H 1.915 1.545 -1.576", "H 2.982 0.177 -0.277", "H 0.925 2.268 0.220", "H 2.340 0.384 1.103", "H 0.160 2.944 -0.952", "H 1.863 0.210 -2.365"], "the products' complex": ["O 1.689 1.411 0.548", "Si 1.371 1.722 2.065", "Ge -1.251 -0.893 -0.287", "Si -0.085 -2.133 1.391", "Si -2.920 -2.329 -1.228", "Si -2.355 1.056 0.551", "F 0.098 0.838 2.632", "O 3.260 -0.410 -0.471", "O 0.877 2.483 -1.690", "O 2.339 0.450 -2.984", "H 1.127 2.101 -0.789", "H 2.466 1.352 3.004", "H 0.938 3.123 2.325", "H -0.828 -2.083 2.676", "H 1.302 -1.653 1.603", "H -0.011 -3.560 0.968", "H -3.882 -2.752 -0.174", "H -3.685 -1.636 -2.299", "H -2.307 -3.553 -1.810", "H -1.470 2.245 0.592", "H -3.505 1.377 -0.338", "H -2.893 0.794 1.910", "H 2.653 0.257 -0.014", "H 2.942 -1.278 -0.183", "H 1.782 1.184 -2.639", "H -0.076 2.339 -1.772", "H -0.281 -0.503 -1.423", "H 2.705 0.049 -2.164"]}, "run_times": ["search by a learned potential (OrbMol-v2) plus a model of solvation, 3 runs (28 atoms): 708 to 911 s each on 32 vCPUs (AMD EPYC).", "convergence of saddles, with the descents to their ends, by B3LYP-D4 in C-PCM water, in PySCF, 13 runs (28 atoms): 336 to 1,425 s each on 16 vCPUs (AMD EPYC).", "relaxation of the lowest candidates by B3LYP-D4 in C-PCM water, in PySCF, 7 runs (28 atoms): 409 to 704 s each on 16 vCPUs (AMD EPYC, Intel Xeon).", "vibrations by B3LYP-D4 in C-PCM water, in PySCF, 8 runs (28 atoms): 585 to 1,139 s each on 32 vCPUs (AMD EPYC, Intel Xeon).", "def2-TZVPD single points in PySCF, in four functionals in SMD water, and in ωB97M-V also in C-PCM and a vacuum, 16 runs (2 to 28 atoms): 11 to 1,612 s each on 4 vCPUs (AMD EPYC, Intel Xeon).", "search by a learned potential (OrbMol-v2) plus a model of solvation, 5 runs (10 to 28 atoms): 23 to 781 s each on 16 vCPUs (AMD EPYC, Intel Xeon).", "relaxed scan of a bond by B3LYP-D4 in C-PCM water, in PySCF (28 atoms): 269 s on 16 vCPUs (Intel Xeon).", "relaxation of the lowest candidates by B3LYP-D4 in C-PCM water, in PySCF (18 atoms): 195 s on 8 vCPUs (AMD EPYC).", "vibrations by B3LYP-D4 in C-PCM water, in PySCF, 2 runs (14 to 18 atoms): 105 to 264 s each on 16 vCPUs (AMD EPYC).", "relaxation of the lowest candidates by B3LYP-D4 in C-PCM water, in PySCF, 4 runs (2 to 14 atoms): 12 to 149 s each on 4 vCPUs (AMD EPYC, Intel Xeon).", "vibrations by B3LYP-D4 in C-PCM water, in PySCF, 3 runs (2 to 10 atoms): 7 to 75 s each on 4 vCPUs (AMD EPYC, Intel Xeon).", "search by a learned potential (OrbMol-v2) plus a model of solvation, 2 runs (2 to 6 atoms): 11 to 99 s each on 4 vCPUs (AMD EPYC)."]}